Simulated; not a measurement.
{"material": "amorphous In₂O₃", "defect": "Se in place of O", "method": "These results are calculated by density functional theory, in the hybrid HSE06 unless a key names another functional. The film is modelled by 6 periodic cells, with no surface, which were chosen from 8 for a low energy and a wide gap. First the learned potential PET-MAD-S 1.6 quenched them from the melt at about 60 K/ps, with springs to keep hot anions from pairing. r²SCAN then aged each by keeping whichever of over 100 local disturbances lowered it, and r²SCAN+rVV10 relaxed it to zero stress. Plain r²SCAN then relaxed its atoms once more. Each site is a random O atom of a cell. The film only relaxes about the defect, and isn't melted or annealed with it, so an impurity that was there during growth may be bonded otherwise. Our plane-wave PAW DFT code relaxed each charge at fixed volume and spin, first in r²SCAN (500 eV) from distorted starts and from the neighbouring charges' structures, and then in HSE06 (450 eV) from the best of those, at the k-point (¼, ¼, ¼), with Γ too for the band edges. Spin–orbit coupling and zero-point motion are left out. Charged cells have Kumagai and Oba's correction, and vertical levels that of Gake et al., both in our own code, with the film's dielectric constants from perturbation theory in r²SCAN, at Γ in one to three of its cells.", "known_error": "In our tests, mostly on vacancies, H and main-group guests in oxides and nitrides, a site's thermodynamic level in HSE06 moved by 0.05 eV in VASP at the same structures (root mean square), by 0.2 in a cell four times as large, and by 0.2 with 60% more starts, which moved a mean of six sites by 0.1. Most hardly moved, and a few by 1 eV or more. Those starts moved HSE06's vertical levels by 0.4 eV, and formation energies in both HSE06 and r²SCAN by 0.2, apart from two sites in Si₃N₄. Where we compared them, HSE06's gaps of such cells lay from about 1.5 eV under measured ones (SiO₂ and AlN) to about 1 over (Nb₂O₅), so whether a level near an edge is in a real film's gap isn't settled.", "check_against_measurements": "In HSE06, eleven vertical levels in amorphous oxides were 0.9 eV from measured absorption, photoemission and detrapping energies (root mean square), which misses our bar of 0.6, though an absorption also has the attraction that these leave out. The error in a change was 1.2 eV, against 2.1 for predicting none. HSE06's thermodynamic levels in two silicate glasses failed against redox potentials in melts: under 80% of pairs were in order, and changes were worse than predicting none. A melt compensates each charge and these cells don't, and the errors follow the defect's charge, by about 1 eV for each unit.", "definitions": "A level is the Fermi level at which two relaxed charges are equal in energy, whatever barrier lies between them. A vertical level keeps the atoms of its first charge, and has no attraction between electron and hole. Each method's edges are its own highest filled and lowest empty levels of the same cell with nothing added. They can be tail states, and they and the film's own traps can lie on the miscoordinated atoms that a fast quench leaves. U is the level at which a charge gains an electron less that at which it loses one. It is given only at sites where every carrier is on or beside the defect, so its mean needn't be the difference of the mean levels. A carrier counts as spread if under about half of it lies in a sphere of 15 atoms' volume. So small a cell can't hold a shallow, hydrogen-like state. A state with no unpaired electron is spin-restricted. Each method has its own state of each charge, which is the lowest that it found, except that one with a spread carrier has to be 0.7 eV lower to count, and one with a carrier trapped elsewhere 0.5 eV. Charges that weren't tried can be lower, as the film itself can trap further carriers. A bond is any contact within 0.45 Å of the covalent radii's sum that no third atom bridges at over 80°. Formation energies have the Fermi level at the method's own valence edge, and exchange atoms with trigonal Se and O₂ molecules. They leave out what the glass itself gained, where undoing the defect shows a gain. An atom's spin or share is that in its Voronoi cell.", "charges_tried": ["+2", "+1", "0", "−1"], "site": "6 of 6", "place_angstrom": [1.29, 2.82, 2.88], "bonds_of_the_O_that_was_there_in_r2scan": "In at 2.08, In at 2.15, In at 2.27, In at 2.28 Å", "the_host_cells_atoms_by_number_of_bonds_in_r2scan": {"In": {"4": 2, "5": 14, "6": 26}, "O": {"3": 18, "4": 45}}, "structure_before_relaxing_made_from_the_r2scan_host": {"lattice_angstrom": [[11.259, -0.035, -0.654], [-0.027, 11.028, 0.091], [-0.638, 0.089, 11.024]], "positions_angstrom": {"In1": [0.72, 10.88, 9.2], "In2": [7.15, 8.45, 10.65], "In3": [4.49, 6.58, 10.65], "In4": [0.12, 1.04, 3.7], "In5": [6.17, 4.48, 4.5], "In6": [6.63, -0.08, 4.91], "In7": [7.61, 6.42, 7.94], "In8": [10.41, 7.83, 2.29], "In9": [1.18, 4.99, 9.66], "In10": [8.27, 10.17, 2.39], "In11": [10.81, 8.02, 9.07], "In12": [3.63, 9.6, 10.62], "In13": [7.71, 7.74, 4.87], "In14": [8.23, 2.53, 2.06], "In15": [1.79, 7.67, 4.61], "In16": [1.99, 6.27, 1.59], "In17": [2.97, 4.67, 5.1], "In18": [6.49, 0.82, 10.46], "In19": [0.87, 2.53, 6.79], "In20": [9.32, 2.75, 8.66], "In21": [5.06, 8.12, 2.64], "In22": [4.71, 7.29, 5.83], "In23": [-0.7, 5.95, 6.53], "In24": [1.87, 10.05, 2.02], "In25": [1.62, 2.41, 0.79], "In26": [3.01, 10.61, 6.04], "In27": [4.08, 4.63, 8.11], "In28": [4.63, 3.55, 1.15], "In29": [5.5, 9.62, 8.06], "In30": [9.04, 2.07, 5.19], "In31": [2.17, 7.76, 7.84], "In32": [10.31, 10.77, -0.1], "In33": [6.56, 4.09, 10.12], "In34": [7.63, 5.96, 1.83], "In35": [10.71, 9.65, 5.24], "In36": [3.25, 1.99, 3.69], "In37": [8.71, 10.1, 7.73], "In38": [10.16, 5.12, -0.29], "In39": [6.27, 1.98, 7.12], "In40": [0.11, 4.35, 3.65], "In41": [3.28, 1.84, 8.97], "In42": [5.28, 0.47, 1.94], "O43": [10.8, 5.76, 1.65], "O44": [1.98, 3.65, 8.28], "O45": [2.46, 2.71, 5.44], "O46": [6.4, 7.57, 1.16], "O47": [0.03, 9.66, 11.04], "O48": [4.36, 3.42, 9.99], "O49": [8.71, 8.06, 8.79], "O50": [2.01, 0.73, 7.52], "O51": [0.33, 6.61, 8.25], "O52": [1.97, 5.71, 3.6], "O53": [1.72, 1.25, 10.27], "O54": [8.78, 3.69, 0.42], "O55": [10.75, 9.52, 7.48], "O56": [9.86, 0.67, 8.89], "O57": [3.73, 7.26, 1.06], "O58": [8.85, 0.79, 0.81], "O59": [7.88, 0.71, 6.55], "O60": [6.47, 7.98, 6.83], "O61": [3.58, 1.78, 1.6], "O62": [7.17, 2.28, 9.05], "O63": [5.83, 5.66, 8.89], "O64": [2.01, 9.12, 9.42], "O65": [6.0, 6.63, 4.13], "O66": [10.35, 10.03, 3.13], "O67": [0.6, 0.63, 1.64], "O68": [7.2, 10.22, 9.25], "O69": [0.07, 6.41, 10.91], "O70": [4.99, 0.82, 3.92], "O71": [8.54, 7.45, 2.99], "O72": [7.96, 0.91, 3.56], "O73": [4.39, 3.87, 3.46], "O74": [1.46, 9.16, 6.14], "O75": [-1.11, 3.02, 7.43], "O76": [10.92, 0.86, 5.14], "O77": [4.58, 0.19, 9.49], "O78": [11.7, 4.45, 5.03], "O79": [3.84, 8.84, 7.1], "O80": [8.66, 9.43, 5.66], "O81": [3.89, 9.91, 1.58], "O82": [-0.4, 3.61, 10.58], "O83": [6.63, 9.36, 3.66], "O84": [3.76, 8.4, 4.26], "O85": [5.19, 0.07, 6.49], "O86": [10.0, 2.68, 3.29], "O87": [10.95, 7.44, 4.43], "O88": [6.58, 10.27, 0.96], "O89": [7.65, 4.31, 3.07], "O90": [8.5, 6.41, -0.04], "O91": [9.36, 9.09, 0.81], "O92": [2.63, 6.5, 6.2], "O93": [7.21, 3.11, 5.65], "O94": [1.22, 8.18, 2.58], "O95": [2.67, 4.4, 0.62], "O96": [8.54, 6.17, 6.06], "O97": [4.43, 2.69, 7.41], "O98": [2.13, 0.1, 3.97], "O99": [5.13, 8.39, 9.74], "O100": [6.36, 2.08, 1.05], "O101": [3.0, 6.17, 9.16], "O102": [8.54, 4.75, 8.85], "O103": [4.83, 5.14, 6.11], "O104": [6.05, 4.98, 0.72], "Se105": [1.29, 2.82, 2.88]}}, "gap_in_hse06_ev": 1.91, "gap_in_r2scan_ev": 0.88, "levels": [{"charges": "+2/+1", "above_valence_edge_in_hse06_ev": 2.8, "below_conduction_edge_in_hse06_ev": -0.88, "above_valence_edge_in_r2scan_ev": 1.6, "notes_on_hse06": ["Here it lies above the conduction edge, so charge +1 is at best metastable."]}, {"charges": "+1/0", "above_valence_edge_in_hse06_ev": 1.07, "below_conduction_edge_in_hse06_ev": 0.85, "above_valence_edge_in_r2scan_ev": 0.35, "notes_on_hse06": ["Here neither charge is the lowest anywhere in the gap."]}, {"charges": "0/−1", "above_valence_edge_in_hse06_ev": null, "below_conduction_edge_in_hse06_ev": null, "notes_on_hse06": ["Here there is no value, as a carrier is spread over the cell at charge −1."]}, {"charges": "+2/0", "above_valence_edge_in_hse06_ev": 1.93, "below_conduction_edge_in_hse06_ev": -0.02, "above_valence_edge_in_r2scan_ev": 0.97, "notes_on_hse06": ["Here it lies above the conduction edge, so charge 0 is at best metastable."]}], "vertical_levels": [{"from_charge": "+1", "to_charge": "+2", "above_valence_edge_in_hse06_ev": -0.02, "below_conduction_edge_in_hse06_ev": 1.93, "notes_on_hse06": ["Here it lies within the valence band."]}, {"from_charge": "+1", "to_charge": "0", "above_valence_edge_in_hse06_ev": 2.28, "below_conduction_edge_in_hse06_ev": -0.37, "notes_on_hse06": ["Here it lies within the conduction band."]}, {"from_charge": "0", "to_charge": "+1", "above_valence_edge_in_hse06_ev": 0.2, "below_conduction_edge_in_hse06_ev": 1.71}], "u_by_charge_in_hse06_ev": {"+1": -1.73}, "states_in_hse06": [{"charge": "+2", "unpaired_electrons": 0, "carriers": "on or beside the defect", "lowest_of_the_charges_tried_at_fermi_levels": "throughout the gap", "formation_energy_in_r2scan_ev": 1.44, "correction_included_in_hse06_ev": 0.59, "bonds_of_the_added_Se": "O at 1.83, In at 2.63, In at 2.89 Å", "new_bonds_between_anions": ["O86–Se105 at 1.83 Å"], "other_minima": [{"uncorrected_energy_over_this_in_hse06_ev": 0.16, "unpaired_electrons": 0}, {"uncorrected_energy_over_this_in_hse06_ev": 1.09, "unpaired_electrons": 0}], "unpaired_electrons_tried_in_either_method": [0, 2], "starts": {"HSE06": 3, "r²SCAN": 19}, "largest_force_ev_per_angstrom": 0.011, "relaxed_positions_of_atoms_that_moved_over_0.15_angstrom": {"In4": [0.24, 0.63, 3.91], "In5": [6.41, 4.58, 4.56], "In7": [7.45, 6.44, 7.99], "In8": [10.45, 8.05, 2.19], "In10": [8.24, 10.34, 2.37], "In11": [10.73, 7.92, 8.98], "In14": [8.38, 2.55, 1.93], "In17": [3.18, 4.8, 4.88], "In20": [9.25, 2.73, 8.98], "In23": [-1.27, 5.1, 7.44], "In24": [1.92, 9.99, 1.53], "In26": [2.98, 10.54, 6.21], "In28": [4.53, 3.66, 1.29], "In30": [9.15, 2.18, 5.29], "In33": [6.31, 3.92, 10.27], "In34": [7.51, 6.07, 1.82], "In35": [10.63, 9.14, 5.31], "In36": [3.46, 1.96, 3.97], "In40": [-1.14, 5.47, 4.16], "In42": [5.22, 0.64, 1.81], "O43": [10.76, 6.06, 1.6], "O45": [2.44, 3.0, 5.44], "O48": [4.19, 3.44, 10.08], "O51": [0.24, 6.46, 8.21], "O52": [2.31, 5.92, 3.46], "O53": [1.72, 1.12, 10.4], "O54": [8.85, 3.58, 0.11], "O57": [3.74, 7.43, 0.89], "O61": [3.48, 1.91, 1.82], "O63": [5.81, 5.5, 8.95], "O66": [10.25, 9.92, 3.29], "O67": [0.68, 0.53, 1.78], "O70": [5.2, 0.88, 3.82], "O71": [8.73, 7.12, 3.15], "O72": [8.13, 1.08, 3.56], "O73": [4.63, 3.84, 3.53], "O75": [-1.06, 2.95, 7.79], "O76": [10.93, 1.05, 5.21], "O78": [10.45, 4.12, 4.99], "O83": [6.79, 9.37, 3.66], "O86": [10.4, 2.31, 2.69], "O87": [11.07, 7.29, 4.23], "O89": [8.05, 4.39, 3.02], "O94": [1.29, 8.33, 2.53], "O96": [8.27, 6.04, 6.06], "O98": [2.27, 0.26, 4.31], "O100": [6.41, 2.22, 0.97], "O102": [8.9, 4.97, 8.63], "Se105": [0.55, 3.45, 2.98]}}, {"charge": "+1", "unpaired_electrons": 1, "carriers": "on or beside the defect", "formation_energy_in_r2scan_ev": 3.04, "correction_included_in_hse06_ev": 0.29, "bonds_of_the_added_Se": "In at 2.70, In at 2.82, In at 2.82, In at 2.84, In at 2.85 Å", "atoms_with_most_spin": [{"atom": "Se105", "spin": 0.47}, {"atom": "O45", "spin": 0.35, "from_the_added_atom_angstrom": 2.5, "bonds": "In at 2.11, In at 2.12, In at 2.14 Å"}], "other_minima": [{"uncorrected_energy_over_this_in_hse06_ev": -0.22, "unpaired_electrons": 1, "carriers": "some spread over the cell"}], "unpaired_electrons_tried_in_either_method": [1], "starts": {"HSE06": 3, "r²SCAN": 20}, "largest_force_ev_per_angstrom": 0.046, "relaxed_positions_of_atoms_that_moved_over_0.15_angstrom": {"In2": [6.98, 8.54, 10.9], "In5": [6.3, 4.5, 4.62], "In6": [6.64, -0.28, 4.94], "In11": [10.97, 8.12, 9.1], "In12": [3.42, 9.4, 10.63], "In15": [1.93, 7.85, 4.55], "In17": [3.16, 4.88, 4.74], "In21": [4.82, 7.89, 2.71], "In23": [-0.72, 6.21, 6.58], "In28": [4.63, 3.44, 1.02], "In34": [7.55, 5.87, 1.73], "In36": [3.47, 1.95, 3.79], "In40": [-1.2, 4.73, 3.88], "O43": [10.93, 5.85, 1.65], "O45": [2.37, 2.99, 5.28], "O46": [6.31, 7.48, 1.35], "O49": [8.9, 8.04, 8.73], "O52": [3.07, 6.39, 3.29], "O54": [8.69, 3.89, 0.59], "O57": [3.66, 7.38, 0.74], "O64": [1.84, 9.08, 9.35], "O67": [0.58, 0.8, 1.67], "O70": [5.03, 0.63, 3.92], "O71": [8.84, 6.79, 3.15], "O73": [4.63, 3.76, 3.5], "O75": [-1.12, 2.83, 7.49], "O78": [11.14, 4.52, 4.96], "O83": [6.84, 9.24, 3.63], "O84": [3.94, 8.71, 4.45], "O86": [9.84, 2.58, 3.28], "O87": [11.07, 7.57, 4.42], "O89": [7.81, 4.31, 3.14], "O92": [2.58, 6.5, 6.03], "Se105": [1.28, 3.58, 3.08]}}, {"charge": "0", "unpaired_electrons": 0, "formation_energy_in_r2scan_ev": 3.39, "bonds_of_the_added_Se": "In at 2.59, In at 2.68, In at 2.72, In at 2.78 Å", "other_minima": [{"uncorrected_energy_over_this_in_hse06_ev": 0.16, "unpaired_electrons": 0}], "unpaired_electrons_tried_in_either_method": [0], "starts": {"HSE06": 3, "r²SCAN": 13}, "largest_force_ev_per_angstrom": 0.04, "relaxed_positions_of_atoms_that_moved_over_0.15_angstrom": {"In2": [6.96, 8.6, 10.83], "In3": [4.53, 6.47, 10.52], "In5": [6.36, 4.61, 4.55], "In7": [7.52, 6.59, 8.17], "In10": [8.26, 10.07, 2.52], "In11": [10.95, 8.09, 9.13], "In12": [3.38, 9.35, 10.59], "In15": [1.87, 7.72, 4.46], "In16": [2.2, 6.29, 1.49], "In17": [3.16, 4.87, 4.65], "In20": [9.28, 2.7, 8.9], "In21": [4.94, 8.05, 2.8], "In23": [-1.25, 5.17, 7.42], "In24": [1.88, 10.22, 2.03], "In25": [1.72, 2.49, 0.68], "In26": [3.03, 10.41, 5.97], "In27": [4.01, 4.55, 7.91], "In31": [2.0, 7.61, 7.69], "In33": [6.41, 3.98, 10.12], "In34": [7.73, 6.1, 1.74], "In35": [10.69, 9.82, 5.31], "In36": [3.42, 2.0, 3.85], "In40": [-0.83, 4.93, 4.07], "O43": [9.92, 5.91, 1.61], "O45": [2.47, 3.01, 5.34], "O46": [6.29, 7.53, 1.29], "O47": [0.11, 9.82, 11.12], "O48": [4.39, 3.26, 10.01], "O49": [8.89, 8.15, 8.72], "O51": [0.24, 6.49, 8.33], "O52": [3.31, 6.5, 3.26], "O54": [8.81, 3.61, 0.16], "O55": [10.73, 9.67, 7.45], "O57": [3.68, 7.4, 0.58], "O60": [6.42, 8.07, 6.96], "O63": [5.78, 5.48, 8.8], "O64": [1.77, 8.98, 9.31], "O67": [0.62, 0.88, 1.71], "O71": [8.52, 7.79, 3.01], "O73": [4.68, 3.81, 3.42], "O74": [1.32, 9.05, 6.04], "O75": [-1.23, 2.93, 7.63], "O77": [4.48, 0.05, 9.59], "O78": [11.17, 4.38, 5.26], "O79": [3.72, 8.77, 7.25], "O84": [3.8, 8.81, 4.53], "O87": [11.17, 6.89, 3.89], "O89": [7.95, 4.5, 3.1], "O90": [8.24, 6.5, -0.45], "O92": [2.62, 6.47, 6.0], "O94": [1.26, 8.29, 2.48], "O95": [2.93, 4.46, 0.4], "O96": [8.29, 6.11, 6.15], "O98": [2.08, 0.26, 4.0], "O101": [3.03, 6.11, 8.96], "O102": [8.88, 4.92, 8.62], "Se105": [1.25, 4.09, 2.78]}}, {"charge": "−1", "unpaired_electrons": 1, "carriers": "some spread over the cell", "bonds_of_the_added_Se": "In at 2.60, In at 2.69, In at 2.72, In at 2.78 Å", "atoms_with_most_spin": [{"atom": "In24", "spin": 0.02, "from_the_added_atom_angstrom": 5.0, "bonds": "O at 2.07, O at 2.08, O at 2.14, O at 2.29, O at 2.33 Å"}], "other_minima": [{"uncorrected_energy_over_this_in_hse06_ev": 0.09, "unpaired_electrons": 1}], "unpaired_electrons_tried_in_either_method": [1], "starts": {"HSE06": 4, "r²SCAN": 13}, "largest_force_ev_per_angstrom": 0.027, "relaxed_positions_of_atoms_that_moved_over_0.15_angstrom": {"In2": [6.96, 8.6, 10.82], "In3": [4.52, 6.47, 10.52], "In5": [6.36, 4.61, 4.55], "In7": [7.52, 6.59, 8.16], "In10": [8.26, 10.07, 2.51], "In11": [10.94, 8.09, 9.12], "In12": [3.38, 9.36, 10.59], "In15": [1.86, 7.72, 4.45], "In16": [2.2, 6.29, 1.49], "In17": [3.16, 4.86, 4.64], "In20": [9.29, 2.7, 8.89], "In21": [4.93, 8.05, 2.79], "In23": [-1.25, 5.17, 7.41], "In24": [1.88, 10.21, 2.02], "In25": [1.71, 2.49, 0.68], "In26": [3.02, 10.41, 5.96], "In27": [4.01, 4.56, 7.9], "In31": [1.99, 7.62, 7.68], "In33": [6.41, 3.99, 10.11], "In34": [7.73, 6.1, 1.73], "In35": [10.68, 9.81, 5.3], "In36": [3.42, 1.99, 3.85], "In40": [-0.85, 4.93, 4.07], "O43": [9.92, 5.91, 1.61], "O45": [2.47, 3.01, 5.34], "O46": [6.29, 7.53, 1.28], "O47": [0.11, 9.81, 11.11], "O48": [4.39, 3.26, 10.01], "O49": [8.88, 8.14, 8.71], "O51": [0.24, 6.49, 8.33], "O52": [3.31, 6.5, 3.26], "O54": [8.8, 3.62, 0.16], "O57": [3.68, 7.4, 0.58], "O60": [6.41, 8.07, 6.95], "O63": [5.78, 5.48, 8.8], "O64": [1.77, 8.99, 9.3], "O67": [0.62, 0.88, 1.7], "O71": [8.52, 7.79, 2.99], "O73": [4.68, 3.81, 3.42], "O74": [1.32, 9.05, 6.03], "O75": [-1.23, 2.93, 7.62], "O77": [4.48, 0.06, 9.59], "O78": [11.18, 4.38, 5.25], "O79": [3.71, 8.77, 7.24], "O84": [3.79, 8.81, 4.52], "O87": [11.16, 6.9, 3.89], "O89": [7.95, 4.51, 3.1], "O90": [8.23, 6.5, -0.45], "O92": [2.62, 6.47, 6.0], "O94": [1.26, 8.28, 2.48], "O95": [2.93, 4.46, 0.4], "O96": [8.29, 6.11, 6.14], "O98": [2.08, 0.26, 3.99], "O101": [3.02, 6.12, 8.96], "O102": [8.88, 4.92, 8.61], "Se105": [1.25, 4.09, 2.78]}}]}